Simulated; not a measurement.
{"formula": "KCu2VS4", "space_group": "Ama2", "property": "piezoelectric response", "method": {"name": "r²SCAN, from the Berry phases and stresses of strained cells, the Born charges and the vibrations at Γ, at 0 K", "program": "dft", "known_error": "In our tests of r²SCAN on three crystals like wurtzite, d₃₃ was 2 to 20% from the measured one, and a soft crystal's coefficients, or those whose electrons' and atoms' parts largely cancel, can be much further off."}, "notes": ["The coefficients are the independent ones of one domain, in Voigt's notation, with x along a and y in the plane of a and b. e is for a held strain, and d for a free crystal. Both change sign in the inverted crystal.", "The remaining notes are on the crystal's structure and ground state.", "r²SCAN puts Cu's and Ag's filled d levels too high, so such a compound's gap is typically 0.6 to 1.1 eV too narrow, and can close."], "caution": "Some of these results are doubtful; see the notes after them.", "values": {"largest_longitudinal_e_C_per_m2": 0.42, "largest_longitudinal_d_pC_per_N": null, "largest_shear_d_pC_per_N": null, "size_of_hydrostatic_d_pC_per_N": 2.8, "largest_longitudinal_g_mV_m_per_N": 185, "largest_thickness_coupling_k2_percent": null, "largest_shear_thickness_coupling_k2_percent": null, "largest_clamped_film_e31f_C_per_m2": null, "largest_harvesting_figure_GPa": null, "e_C_per_m2": {"e15": 0.46, "e24": 0.08, "e31": 0.09, "e32": 0.02, "e33": 0.15}, "d_pC_per_N": null, "elastic_constants_GPa": {"C11": 42.0, "C12": 15.0, "C13": 11.1, "C22": 35.8, "C23": 14.6, "C33": 91.6, "C44": 9.9, "C55": 8.2, "C66": 7.4}}, "structure": {"cell": {"a": 7.345, "b": 17.975, "c": 5.368}, "sites": [["K", "4b", 0.25, 0.1822, 0], ["Cu", "4a", 0, 0, 0.2585], ["Cu", "4b", 0.25, 0.393, 0.2407], ["V", "4b", 0.25, 0.3906, 0.741], ["S", "4b", 0.25, 0.2938, 0.5049], ["S", "4b", 0.25, 0.4923, 0.5063], ["S", "8c", 0.0072, 0.3915, 0.976]], "relaxed_in": "r²SCAN", "starting_structure": "a calculated one from the Materials Project"}, "ground_state": {"method": "r²SCAN", "program": "dft", "energy_above_hull_meV_per_atom": 0, "magnetic_order": "none"}, "notes_on_the_results": {"notes": ["Strain coefficients, for a free crystal, as calculated but too unsure to count: d₁₅ = 55.5, d₂₄ = 8.0, d₃₁ = 2.0, d₃₂ = −0.8 and d₃₃ = 1.5 pC/N.", "The longitudinal e is largest in size along (x, y, z) = (0.78, 0.00, 0.63), at +0.42 C/m². Of that, −0.25 comes from the electrons with the atoms held, and +0.67 from the atoms' shifts, to which the vibration at 43 cm⁻¹ (46% K, 35% S and 16% Cu, by kinetic energy) gives +0.35.", "The coupling k² of a plate's longitudinal thickness vibration is too unsure to count as a result, since a strain or a vibration is so soft that a small error in its stiffness would change it by more than a quarter. A shear thickness vibration's k² is too unsure to count as a result, since a small error in the forces would change it by more than a quarter.", "A clamped film's transverse coefficient e₃₁,f is too unsure to count as a result, since a small error in the forces would change it by more than a quarter.", "The strain coefficients d are too unsure to count one by one, since together they would change by more than a quarter with C₁₁, C₂₂, … C₆₆ each 1 GPa stiffer and the vibrations stiffer by their likely error. Most of that change comes from the vibrations, the lowest of which is at 43 cm⁻¹. So stiffened, the largest longitudinal d would be 14.8 pC/N and the largest shear coefficient would be 35.9 pC/N. A plate's largest voltage coefficient g is less sensitive, and is 185 mV m/N in size, with the field along (x, y, z) = (0.75, 0.00, 0.66). The hydrostatic coefficient, which is the polarisation that an equal pressure on all sides gives, is less sensitive, and is 2.8 pC/N in size. For a field along the polar axis, in whichever sense gives the larger result, the least of the three principal strain coefficients is −0.8 pC/N. That is no further from zero than its error of 0.8 pC/N, so its sign isn't settled.", "Those oversensitive figures came out as follows: the longitudinal k² 4.1%, the shear k² 17.4%, e₃₁,f 0.77 C/m², e₃₁,f²/ε 4.7 GPa, the largest longitudinal d 22.4 pC/N and the largest shear coefficient 55.5 pC/N."]}, "run_times": {"this_property": ["r²SCAN DFPT Γ-point phonons, permittivity and Born charges with their ground state (16 atoms, 72 k-points, further k-points of its own for the field's response): 6.8 min on 4 vCPUs (Intel Xeon Platinum 8488C).", "r²SCAN DFPT Γ-point phonons with their ground state (16 atoms, 240 k-points): 9 s on one H100 GPU.", "r²SCAN single point with Berry-phase polarisation, 7 runs (16 atoms, 180 k-points): 12 to 25 s each on 16 vCPUs, summing to 2.0 min.", "Together these used 59 vCPU-minutes and 9 s of an H100."]}}